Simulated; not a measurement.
{"material": "amorphous SiO₂/largely crystalline HfO₂ with an oxide layer of 75% Sm and 25% P", "family": "dipole layers between amorphous silica and largely crystalline hafnia", "design": {"dopant": "Sm", "codopant": "P", "share": 25}, "added_cations_1e14_per_cm2": {"P": 1.81, "Sm": 5.44}, "method": "Learned potentials made this structure. NEP89 quenched the two films, and PET-MAD relaxed them, and then, with every mass set to 25 u, melted the middle of the stack at 5000 K, held it at 3200 K for 4.5 ps, cooled it to 1400 K in 9 ps and then to 100 K, and relaxed it. r²SCAN in our DFT code at 500 eV (PAW, Γ point, dipole correction) then relaxed it for up to 12 steps, towards 0.12 eV/Å. Atoms tagged 0 stayed where the potentials put them, and those tagged 2 moved as one body. The undoped stacks' and crystalline oxides' values were calculated beforehand in our DFT code, with the same PAW files. A threshold shift is the vacuum step of a blank, which is the same stack with a layer of HfO₂, less this stack's. The learned potential is poor for open 4f shells, so it melted Y in place of Sm, and only the DFT relaxation tells the two apart. There Sm is trivalent, with its 4f electrons held in the core, so their levels are left out of the gap. In trials with P alone, no chain of bonds joined the silica to the hafnia in 3 of 16 cells. The shift of such a cell is that of two separate faces with the oxide between them, and not of a bonded gate stack.", "check_against_measurements": "This method missed its check: for six elements, differences between mean shifts were 0.32 V off, where 0.25 was allowed and predicting no change gives 0.44. That supports a large change's direction, and not its size. The other quantities are unchecked. No measured shift was compared for P. No measured shift was compared for Sm.", "limits": "There is no silicon channel, gate metal or fixed charge, and the layer was put at the interface by hand. The potentials have no explicit long-range electrostatics. PET-MAD's energies favour large dipoles more than r²SCAN's do, so it probably exaggerates differences between layers. The slab's free faces can set its gap. The melt's height is fixed by an assumed volume for each oxide, which the added thickness mostly repeats.", "note": "This is one small glass. Its step scatters from glass to glass by 0.6 to 1.2 V, depending on the layer, so only the mean of many is a prediction. A state's shares are as our DFT code divides it among the atoms, and another division would give other shares.", "caution": "Some of these results are doubtful; see the notes after them.", "zero_of_the_shifts": "The blank only adds HfO₂ to HfO₂, which should shift nothing, yet its vacuum step lies 0.26 ± 0.05 V from that of the stack with no layer, for an unknown cause. So the zero of these shifts is unsure by about that much, and those from the blank were mostly more negative than the measured ones.", "threshold_shift_of_all_cells_V": {"mean": -0.531, "standard_error": 0.08, "cells": 126, "mean_from_the_stack_with_no_layer": -0.278}, "r2SCAN": {"vacuum_step_hafnia_less_silica_eV": -1.934, "slab_gap_eV": 4.27, "highest_filled_state_shares": {"O": 0.94, "Si": 0.02, "Hf": 0.02, "Sm": 0.02, "P": 0.0}, "lowest_empty_state_shares": {"O": 0.41, "Si": 0.0, "Hf": 0.58, "Sm": 0.01, "P": 0.0}, "threshold_shift_V": 0.879, "largest_force_left_eV_per_angstrom": 0.315, "dopants": {"P": {"effective_coordination_number": 3.96, "oxygen_bond_angstrom": 1.541, "share_of_its_oxygens_on_Si": 0.0, "share_of_its_oxygens_on_Hf": 0.25}, "Sm": {"effective_coordination_number": 4.87, "oxygen_bond_angstrom": 2.3, "share_of_its_oxygens_on_Si": 0.3, "share_of_its_oxygens_on_Hf": 0.52}}, "Si_O_Si_bridges": 44, "oxygens_on_one_Si": 8, "O_O_bonds": 0}, "structure_from_the_learned_potentials": {"cell_angstrom": [10.5, 10.5, 30.0], "elements": "O Si O O O Si Si Si Si O O Si O O Si O O Si O O O Si O O O O O Si Si Si O O O O O Si O Si O Si O O O Si Si O O O Si Si O O Si O Si O O O O O O Si O O Si O O O O O O Si Hf O O Hf O Hf O Hf O O Hf O Hf O O O O O Hf Hf Hf O O Hf O O O Hf O Hf O Hf O O O O Hf Hf Hf Hf O Hf O O O Hf O O O O O Hf O Hf O O O O Hf O O O O Hf O O O O O Hf O O O O O Sm Sm Sm O Sm O O O Sm Sm P O O O O O O P O", "tags": "0001011010000111101011011110001101000101110000011001111010000110010101112222112111222211111122212211222211112211122221122121221111122111212222111111111111111111111111", "positions_angstrom": [[9.705, 2.914, 5.481], [5.353, 4.503, 6.892], [2.316, 9.972, 6.006], [6.262, 3.85, 10.858], [0.91, 6.389, 7.822], [9.216, 6.468, 12.281], [6.599, 9.754, 11.05], [0.956, 6.766, 6.222], [1.74, 7.14, 11.847], [6.154, 0.969, 8.087], [7.594, 1.298, 5.919], [10.492, 2.656, 8.631], [0.578, 3.699, 7.536], [7.553, 8.802, 10.158], [4.204, 1.855, 11.602], [1.539, 7.247, 10.233], [1.819, 10.071, 10.59], [9.18, 1.547, 6.258], [5.302, 9.925, 10.125], [6.654, 5.392, 6.512], [1.037, 3.774, 11.91], [2.196, 10.036, 12.186], [1.204, 1.643, 9.009], [1.189, 10.456, 13.345], [8.187, 7.086, 13.39], [7.468, 0.68, 11.064], [9.114, 4.766, 12.262], [7.882, 5.614, 7.518], [3.874, 9.891, 6.542], [2.011, 6.292, 9.007], [0.257, 6.915, 12.522], [6.321, 6.362, 10.067], [5.508, 2.968, 6.375], [2.641, 5.814, 12.138], [10.183, 0.298, 5.908], [0.75, 9.684, 6.471], [4.953, 0.424, 5.84], [7.646, 7.266, 9.778], [9.308, 1.839, 7.856], [2.425, 4.417, 11.335], [9.924, 0.257, 10.312], [3.506, 3.318, 11.738], [0.666, 5.363, 5.399], [6.073, 1.426, 6.522], [3.725, 6.947, 6.705], [9.153, 5.271, 6.673], [5.13, 4.514, 8.513], [2.255, 4.829, 9.749], [10.024, 3.619, 11.479], [10.303, 4.247, 6.214], [4.221, 5.457, 6.247], [9.927, 3.503, 9.886], [0.824, 0.106, 9.464], [9.009, 10.411, 12.974], [6.298, 4.782, 9.605], [3.804, 10.355, 8.106], [9.267, 2.274, 12.031], [2.442, 7.147, 5.769], [4.506, 8.368, 6.467], [0.769, 9.697, 8.104], [0.193, 8.203, 6.005], [8.175, 7.813, 14.906], [6.21, 9.258, 12.5], [7.91, 7.113, 8.168], [4.909, 0.551, 9.056], [2.503, 8.436, 12.423], [7.689, 4.542, 8.739], [4.34, 1.747, 9.974], [3.37, 6.848, 8.301], [3.428, 0.579, 12.263], [8.858, 6.747, 10.734], [9.012, 0.656, 11.578], [1.036, 6.493, 24.162], [1.028, 2.49, 22.594], [1.036, 5.016, 22.778], [4.534, 1.239, 24.175], [4.491, 0.07, 19.837], [0.096, 7.32, 16.902], [2.785, 5.342, 24.594], [1.239, 7.135, 20.531], [4.736, 10.366, 15.772], [7.272, 7.03, 15.994], [6.283, 3.902, 23.068], [6.286, 0.09, 24.601], [1.032, 1.235, 24.174], [8.032, 10.269, 22.78], [8.934, 6.178, 20.289], [2.972, 3.697, 20.967], [0.326, 3.056, 18.418], [5.046, 8.522, 18.169], [4.54, 0.034, 17.65], [4.656, 8.489, 20.354], [8.034, 6.491, 24.165], [4.53, 7.739, 22.587], [1.034, 10.271, 22.773], [6.438, 2.994, 18.321], [2.782, 2.532, 24.549], [8.029, 2.492, 22.589], [9.814, 7.833, 15.12], [6.379, 6.741, 17.828], [6.286, 7.782, 24.542], [8.033, 1.24, 24.173], [4.535, 10.267, 22.786], [2.784, 3.9, 23.073], [2.058, 1.424, 20.12], [4.526, 6.026, 17.313], [6.144, 7.023, 19.901], [4.292, 2.441, 18.343], [6.284, 9.154, 23.07], [9.783, 9.156, 23.059], [3.126, 7.479, 17.828], [1.127, 3.2, 20.385], [7.899, 8.387, 18.397], [4.534, 6.486, 24.17], [2.778, 7.784, 24.54], [9.776, 2.536, 24.551], [8.03, 7.742, 22.58], [9.228, 4.685, 19.039], [9.68, 3.396, 20.927], [9.785, 5.347, 24.592], [4.533, 5.015, 22.779], [6.71, 2.163, 14.789], [9.784, 7.787, 24.53], [4.081, 1.952, 20.401], [4.53, 2.488, 22.589], [2.782, 9.153, 23.065], [6.634, 0.847, 17.852], [9.642, 5.748, 17.449], [6.101, 2.599, 20.337], [6.459, 9.249, 21.028], [8.035, 7.888, 20.446], [9.785, 0.092, 24.59], [6.284, 5.34, 24.593], [0.87, 5.228, 19.894], [9.917, 8.702, 20.915], [8.37, 10.144, 17.646], [2.779, 0.09, 24.593], [3.202, 6.904, 19.721], [8.033, 5.019, 22.777], [1.036, 7.741, 22.576], [6.281, 2.533, 24.544], [9.782, 3.904, 23.074], [2.628, 8.908, 20.968], [7.139, 4.975, 18.485], [4.258, 3.112, 14.964], [0.969, 7.883, 18.722], [1.616, 1.17, 17.431], [3.475, 4.061, 16.742], [6.032, 0.097, 14.123], [8.164, 1.623, 20.574], [8.319, 2.799, 18.782], [1.061, 10.182, 19.03], [9.962, 1.713, 16.3], [1.459, 3.373, 16.252], [1.901, 6.627, 16.512], [10.179, 10.269, 14.774], [7.147, 3.193, 12.561], [5.773, 3.376, 15.034], [10.192, 9.476, 17.034], [5.917, 3.806, 16.522], [9.292, 0.288, 19.244], [2.796, 9.469, 17.784], [6.232, 4.466, 14.086], [5.521, 1.77, 12.52], [0.684, 2.312, 17.04], [7.851, 9.448, 15.236]]}, "structure_after_r2SCAN": {"cell_angstrom": [10.5, 10.5, 30.0], "elements": "O Si O O O Si Si Si Si O O Si O O Si O O Si O O O Si O O O O O Si Si Si O O O O O Si O Si O Si O O O Si Si O O O Si Si O O Si O Si O O O O O O Si O O Si O O O O O O Si Hf O O Hf O Hf O Hf O O Hf O Hf O O O O O Hf Hf Hf O O Hf O O O Hf O Hf O Hf O O O O Hf Hf Hf Hf O Hf O O O Hf O O O O O Hf O Hf O O O O Hf O O O O Hf O O O O O Hf O O O O O Sm Sm Sm O Sm O O O Sm Sm P O O O O O O P O", "tags": "0001011010000111101011011110001101000101110000011001111010000110010101112222112111222211111122212211222211112211122221122121221111122111212222111111111111111111111111", "positions_angstrom": [[9.705, 2.914, 5.481], [5.353, 4.503, 6.892], [2.316, 9.972, 6.006], [6.286, 3.866, 10.868], [0.91, 6.389, 7.822], [9.338, 6.346, 12.232], [6.719, 9.726, 10.988], [0.956, 6.766, 6.222], [1.819, 7.145, 11.817], [6.154, 0.969, 8.087], [7.594, 1.298, 5.919], [10.492, 2.656, 8.631], [0.578, 3.699, 7.536], [7.674, 8.803, 10.076], [4.28, 1.851, 11.615], [1.563, 7.259, 10.222], [2.059, 10.034, 10.408], [9.18, 1.547, 6.258], [5.406, 9.959, 10.11], [6.654, 5.392, 6.512], [1.221, 3.658, 11.884], [2.264, 10.04, 12.022], [1.204, 1.643, 9.009], [1.039, 10.412, 12.973], [8.34, 6.87, 13.411], [7.664, 0.601, 11.184], [9.323, 4.668, 12.253], [7.882, 5.614, 7.518], [3.874, 9.891, 6.542], [2.011, 6.292, 9.007], [0.328, 6.943, 12.476], [6.337, 6.371, 10.064], [5.508, 2.968, 6.375], [2.704, 5.817, 12.133], [10.183, 0.298, 5.908], [0.75, 9.684, 6.471], [4.953, 0.424, 5.84], [7.679, 7.245, 9.775], [9.308, 1.839, 7.856], [2.557, 4.409, 11.323], [10.093, 0.097, 10.463], [3.691, 3.376, 11.75], [0.666, 5.363, 5.399], [6.073, 1.426, 6.522], [3.725, 6.947, 6.705], [9.153, 5.271, 6.673], [5.13, 4.514, 8.513], [2.29, 4.837, 9.753], [10.2, 3.487, 11.515], [10.303, 4.247, 6.214], [4.221, 5.457, 6.247], [9.944, 3.435, 9.934], [0.902, 0.085, 9.456], [8.97, 10.308, 13.188], [6.301, 4.786, 9.608], [3.804, 10.355, 8.106], [9.519, 2.131, 12.133], [2.442, 7.147, 5.769], [4.506, 8.368, 6.467], [0.769, 9.697, 8.104], [0.193, 8.203, 6.005], [8.536, 7.222, 15.01], [6.324, 9.049, 12.358], [7.91, 7.113, 8.168], [4.909, 0.551, 9.056], [2.576, 8.454, 12.387], [7.689, 4.542, 8.739], [4.33, 1.734, 9.978], [3.37, 6.848, 8.301], [3.37, 0.67, 12.27], [8.87, 6.666, 10.733], [9.208, 0.52, 11.748], [1.573, 5.604, 24.232], [1.565, 1.602, 22.664], [1.573, 4.127, 22.848], [5.071, 0.35, 24.244], [5.008, -0.71, 19.988], [0.549, 6.588, 16.912], [3.323, 4.454, 24.664], [1.777, 6.454, 20.546], [5.366, 9.808, 15.878], [7.608, 6.422, 16.035], [6.821, 3.013, 23.138], [6.823, -0.798, 24.67], [1.57, 0.347, 24.244], [8.569, 9.381, 22.85], [9.21, 5.252, 20.403], [3.473, 2.907, 21.053], [0.752, 2.374, 18.431], [5.523, 7.843, 18.263], [5.089, -0.592, 17.737], [5.176, 7.716, 20.396], [8.572, 5.603, 24.234], [5.068, 6.851, 22.656], [1.571, 9.382, 22.842], [6.824, 2.301, 18.345], [3.32, 1.644, 24.618], [8.566, 1.604, 22.658], [10.144, 7.007, 15.17], [6.798, 6.036, 17.858], [6.824, 6.893, 24.612], [8.571, 0.352, 24.242], [5.072, 9.378, 22.855], [3.321, 3.012, 23.142], [2.532, 0.749, 20.03], [4.953, 5.472, 17.249], [6.615, 6.241, 19.934], [4.799, 1.486, 18.415], [6.821, 8.265, 23.14], [10.32, 8.268, 23.128], [3.596, 6.886, 17.813], [1.611, 2.516, 20.411], [8.392, 7.571, 18.452], [5.072, 5.598, 24.239], [3.315, 6.896, 24.609], [10.314, 1.648, 24.62], [8.567, 6.853, 22.649], [9.628, 3.911, 19.078], [10.19, 2.592, 20.978], [10.322, 4.458, 24.662], [5.071, 4.127, 22.849], [6.964, 1.856, 14.742], [10.322, 6.899, 24.599], [4.544, 1.178, 20.443], [5.068, 1.6, 22.659], [3.32, 8.264, 23.134], [7.172, 0.11, 18.016], [10.106, 5.073, 17.556], [6.506, 1.99, 20.373], [7.012, 8.436, 21.093], [8.522, 7.038, 20.498], [10.323, -0.796, 24.66], [6.822, 4.452, 24.662], [1.354, 4.54, 19.961], [10.473, 7.768, 20.911], [8.788, 9.324, 17.649], [3.317, -0.798, 24.663], [3.72, 6.203, 19.662], [8.571, 4.131, 22.847], [1.574, 6.853, 22.646], [6.818, 1.644, 24.613], [10.32, 3.015, 23.143], [3.159, 8.089, 21.051], [7.58, 4.237, 18.382], [4.485, 2.784, 14.83], [1.525, 7.168, 18.674], [1.918, 0.542, 17.203], [3.526, 3.73, 16.543], [6.621, -0.311, 14.134], [8.493, 0.737, 20.573], [8.714, 2.076, 18.831], [1.488, 9.522, 18.941], [10.132, 1.046, 16.415], [1.508, 2.766, 16.11], [2.376, 5.855, 16.5], [10.516, 9.832, 14.78], [7.279, 3.041, 12.518], [5.994, 3.0, 15.092], [10.651, 8.735, 17.016], [5.997, 3.128, 16.635], [9.73, -0.528, 19.241], [3.304, 8.872, 17.694], [6.486, 4.206, 14.32], [5.618, 1.621, 12.46], [0.929, 1.679, 16.999], [8.341, 8.856, 15.419]]}, "notes_on_the_results": {"known_limit": "Where our DFT code holds a lanthanide's 4f shell in the core, it uses pslibrary's PAW files with an added f projector. That projector was set by agreement with VASP, so a repeat in VASP isn't wholly independent. "}, "run_times": ["melt and quench of 2 cells with the learned potential PET-MAD, 64 runs (166 atoms): 2,978 to 6,451 s each on 4 vCPUs (AMD EPYC, Intel Xeon).", "r²SCAN relaxation in our DFT code, 128 runs (166 atoms): 169 to 1,270 s each on 16 vCPUs (AMD EPYC, Intel Xeon).", "HSE06 single point in our DFT code, 3 runs (166 atoms): 434 to 578 s each on 16 vCPUs (AMD EPYC)."]}